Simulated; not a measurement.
{"layers_of": "SiH3", "formula": "SiH3", "series": "Only the coverage changes.", "face": "Pt(111)", "about": "Part of a network of reactions for the thermal atomic layer deposition of Pt on itself. The slab was cut from the crystal at rev-vdW-DF2's lattice (a = 3.954 Å), and is 6.8 Å thick, with its lowest 50% of atoms held. In rev-vdW-DF2's tests of this slab with Cl, CO and an adatom, a finer k-mesh than the energies' moved an energy of adsorption by up to 0.02 eV (1.5%), a wider cell (where the site was the same) by 0.03 eV (1.7%), and more held layers by 0.04 eV (2.7%), where the percentages are of those energies' mean size.", "method": "Plane-wave PAW DFT in our DFT code. rev-vdW-DF2 made the structures and vibrations, from starts that learned potentials proposed, and r²SCAN+rVV10, optB88-vdW and RPBE are single points on those structures. optB88-vdW is close kin to rev-vdW-DF2, so their agreement shows little. RPBE has no dispersion, so it binds large fragments too weakly, to the slab and to each other. A star marks what is adsorbed. Energies are electronic, with no zero-point energy unless they say so. PET-MAD ran with D3 dispersion. The slab is Pt76, with its lowest 38 atoms held, in a cell of 1.29 nm² by 22.5 Å, with a dipole correction. Its k-mesh is 2×2 shifted for structures and 3×3 shifted for energies, which are extrapolated from a Gaussian smearing of 0.2 eV. Each energy had a search for lower electronic states. rev-vdW-DF2's also tested for a magnet, and the other methods have spin only where it found one. Each layer is the lowest that was found with every copy whole and touching the slab, and with no atom of the slab over about 1.8 Å from its site. It has to repeat with the cell, so an order that doesn't fit is missed. Copies may not come within bonding distance, of about 1.25 single bonds, except by metal, Si or B atoms, or as bare P. Nothing here tests a layer against breaking up, or against a compound of the film.", "known_errors": ["Against 9 binding energies of H, O and small molecules on Ru, Rh and Ir, derived from measurements, the mean absolute error was 0.33 eV (29% of the mean size) in rev-vdW-DF2, 0.49 (43%) in r²SCAN+rVV10, 0.33 (29%) in optB88-vdW and 0.29 (25%) in RPBE. In rev-vdW-DF2, all of them were too strong. RPBE's error is mostly that of NH₃ and two alkanes, which it binds too weakly or not at all. In rev-vdW-DF2, 7 differences between them of over 0.2 eV (0.61 on average) were 25% off, and 100% had the right sign. So rev-vdW-DF2 missed our pass mark (0.2 eV and 25%, with differences under 50% off and 85% right in sign). Trends between faces are barely tested. No measured case had a halogen, a precursor or a large ligand, or was on Mo or a compound.", "Against the 7 densest layers seen in vacuum on Ru and Rh, the mean absolute error was 0.10 of a layer (17% of the mean size) in rev-vdW-DF2, 0.14 (23%) in r²SCAN+rVV10, 0.10 (17%) in optB88-vdW and 0.08 (14%) in RPBE. Ours end where one more molecule binds by under 30 kT, partly at assumed temperatures, and Cl's and Br's were 56% and 31% too dense in rev-vdW-DF2, though slow sticking may limit the measured ones. Against 2 measured falls of binding with coverage on Ru, the mean absolute error was 0.18 eV (41% of the mean size) in rev-vdW-DF2, 0.15 (34%) in r²SCAN+rVV10, 0.18 (40%) in optB88-vdW and 0.07 (16%) in RPBE. So rev-vdW-DF2 met our pass mark (20% in the layers, and 0.2 eV and 50% in the falls). No measured case was of a large ligand, or on Mo or a compound.", "For 42 random fragments and faces, a search twice as long from another seed differed by 0.010 eV a copy on average over 216 counts (4% of their mean change with coverage), and 0.24 at worst, where no atom of the slab had moved by over 0.8 Å. Where one had, it was 0.037 eV a copy on average over 69 counts (11% of their mean change with coverage), and 0.23 at worst.", "In 54 random cases with no spin in the narrower cells, VASP's r²SCAN+rVV10 gave the changes in a copy's mean energy with coverage within 0.011 eV of this program's on average (2.4% of their mean size), and 0.05 eV at worst."], "search": "At each count the learned potential PET-MAD began 64 to 96 relaxations, of ordered and random arrangements and of changes to the lowest. Another learned potential also ranked the lowest, with short anneals. DFT relaxed up to 4 of each count, and a lower one may exist.", "reaction": "SiH4(g) → SiH3* + 0.5 H2(g)", "how_to_read": "A further copy's energy is the mean for those added since the row before. Structures have z from the clean slab's highest atom, and leave out H. Distances between copies leave out H. Only the last listed copy vibrates, with everything else still, and it needn't be a typical one.", "clean_face_in_rev-vdW-DF2": {"sides_Å": [[12.19, 0.0], [-6.09, 10.55]], "repeats_of_its_smallest_cell": 19, "work_function_eV": 5.95, "highest_atoms_Å": "Pt -1.60 6.85 -2.30; Pt -1.92 9.63 -2.30; Pt 1.61 0.18 -2.30; Pt 1.29 2.96 -2.30; Pt 0.96 5.74 -2.30; Pt 0.64 8.51 -2.30; Pt 3.85 1.85 -2.30; Pt 3.53 4.63 -2.30; Pt 3.21 7.40 -2.30; Pt 2.89 10.18 -2.30; Pt 6.42 0.74 -2.30; Pt 6.10 3.52 -2.30; Pt 5.78 6.29 -2.30; Pt 5.45 9.07 -2.30; Pt 8.66 2.40 -2.30; Pt 8.34 5.18 -2.30; Pt -4.17 7.96 -2.30; Pt 11.23 1.29 -2.30; Pt -1.28 4.07 -2.30; Pt -3.20 6.67 0.00; Pt -3.52 9.45 0.00; Pt 0.01 0.00 0.00; Pt -0.31 2.78 0.00; Pt -0.63 5.56 0.00; Pt -0.96 8.34 0.00; Pt 2.25 1.67 0.00; Pt 1.93 4.45 0.00; Pt 1.61 7.23 0.00; Pt 1.29 10.01 0.00; Pt 4.82 0.56 0.00; Pt 4.50 3.34 0.00; Pt 4.18 6.12 0.00; Pt 3.86 8.89 0.00; Pt 7.06 2.23 0.00; Pt 6.74 5.01 0.00; Pt 6.42 7.78 0.00; Pt 9.63 1.12 0.00; Pt 9.31 3.89 0.00"}, "layers": [{"copies": 1, "per_nm²": 0.8, "each_further_copy_eV": {"rev-vdW-DF2": -1.25, "r²SCAN+rVV10": -1.43, "optB88-vdW": -1.26, "RPBE": -0.75, "range": "0.68 eV, 58% of their mean size (0.18 eV without RPBE)", "signs": "agree"}, "in_rev-vdW-DF2": {"copies_by_their_bonds": {"Si to 1 Pt": 1}, "bonds_to_the_slab_Å": {"Si–Pt": "2.34"}, "mean_bader_charge_e": 0.56, "work_function_eV": 5.83, "largest_move_of_a_slab_atom_Å": 0.14, "the_last_copy's_wavenumbers_cm-1": "42 45 66 312 501 502 843 902 903 2118 2126 2129", "structure_Å": "Si 4.84 0.60 2.48"}}, {"copies": 2, "per_nm²": 1.6, "each_further_copy_eV": {"rev-vdW-DF2": -1.27, "r²SCAN+rVV10": -1.44, "optB88-vdW": -1.29, "RPBE": -0.74, "range": "0.70 eV, 59% of their mean size (0.17 eV without RPBE)", "signs": "agree"}, "mean_of_all_copies_eV": {"rev-vdW-DF2": -1.26, "r²SCAN+rVV10": -1.44, "optB88-vdW": -1.28, "RPBE": -0.75}, "in_rev-vdW-DF2": {"copies_by_their_bonds": {"Si to 1 Pt": 2}, "bonds_to_the_slab_Å": {"Si–Pt": "2.33"}, "to_the_nearest_other_copy_Å": "4.74", "mean_bader_charge_e": 0.56, "work_function_eV": 5.75, "largest_move_of_a_slab_atom_Å": 0.14, "the_last_copy's_wavenumbers_cm-1": "48 51 89 313 503 504 842 902 905 2116 2124 2128", "structure_Å": "Si 4.78 0.61 2.48; Si 2.00 4.45 2.48"}}, {"copies": 3, "per_nm²": 2.3, "each_further_copy_eV": {"rev-vdW-DF2": -1.28, "r²SCAN+rVV10": -1.44, "optB88-vdW": -1.3, "RPBE": -0.73, "range": "0.71 eV, 60% of their mean size (0.16 eV without RPBE)", "signs": "agree"}, "mean_of_all_copies_eV": {"rev-vdW-DF2": -1.27, "r²SCAN+rVV10": -1.44, "optB88-vdW": -1.28, "RPBE": -0.74}, "in_rev-vdW-DF2": {"copies_by_their_bonds": {"Si to 1 Pt": 3}, "bonds_to_the_slab_Å": {"Si–Pt": "2.33"}, "to_the_nearest_other_copy_Å": "4.78 to 4.89", "mean_bader_charge_e": 0.56, "work_function_eV": 5.68, "largest_move_of_a_slab_atom_Å": 0.14, "the_last_copy's_wavenumbers_cm-1": "46 51 101 313 503 505 840 902 903 2114 2123 2124", "structure_Å": "Si 7.02 2.33 2.47; Si 3.96 8.90 2.47; Si -0.30 2.76 2.47"}}, {"copies": 4, "per_nm²": 3.1, "each_further_copy_eV": {"rev-vdW-DF2": -1.3, "r²SCAN+rVV10": -1.46, "optB88-vdW": -1.32, "RPBE": -0.73, "range": "0.73 eV, 61% of their mean size (0.16 eV without RPBE)", "signs": "agree"}, "mean_of_all_copies_eV": {"rev-vdW-DF2": -1.28, "r²SCAN+rVV10": -1.44, "optB88-vdW": -1.29, "RPBE": -0.74}, "in_rev-vdW-DF2": {"copies_by_their_bonds": {"Si to 1 Pt": 4}, "bonds_to_the_slab_Å": {"Si–Pt": "2.33"}, "to_the_nearest_other_copy_Å": "4.83 to 4.89", "mean_bader_charge_e": 0.55, "work_function_eV": 5.63, "largest_move_of_a_slab_atom_Å": 0.14, "the_last_copy's_wavenumbers_cm-1": "46 49 93 313 503 505 841 901 902 2111 2120 2123", "structure_Å": "Si 6.82 4.99 2.47; Si 3.82 8.99 2.47; Si 1.96 4.43 2.47; Si -3.52 9.45 2.47"}}], "denser_layers": "With 5 copies PET-MAD's relaxations left no such layer: a copy broke up (32 starts). DFT didn't try that count. So the last row is where the search ended, and a real layer may saturate before or after it.", "whether_the_methods_agree_on_further_copies": {"margin_eV": 0.05, "on_each_member's_sign": {"agree": 4, "disagree": 0}, "on_each_pair's_order": {"agree": 0, "disagree": 0, "too_close_to_tell": 6}}, "run_times": ["a search for a fragment's layers with the learned potential PET-MAD (96 atoms): 957 s on 16 vCPUs (AMD EPYC).", "anneals by molecular dynamics, and relaxations with a learned potential, and not DFT, 4 runs (80 to 92 atoms): 31 to 100 s each on one shared H100.", "relaxations with a learned potential, and not DFT, 4 runs (80 to 92 atoms): 1 s each on one shared H100.", "rev-vdW-DF2 relaxation of a slab in our DFT code, 15 runs (76 to 92 atoms): 82 to 1,103 s each on 16 vCPUs (AMD EPYC, Intel Xeon).", "rev-vdW-DF2 single point on a slab in our DFT code, with a search for lower electronic states, 6 runs (76 to 92 atoms): 46 to 1,273 s each on 16 vCPUs (AMD EPYC, Intel Xeon).", "r²SCAN+rVV10 single point on a slab in our DFT code, with a search for lower electronic states, 5 runs (76 to 92 atoms): 208 to 580 s each on 16 vCPUs (AMD EPYC, Intel Xeon).", "optB88-vdW single point on a slab in our DFT code, with a search for lower electronic states, 5 runs (76 to 92 atoms): 71 to 124 s each on 16 vCPUs (AMD EPYC, Intel Xeon).", "RPBE single point on a slab in our DFT code, with a search for lower electronic states, 5 runs (76 to 92 atoms): 56 to 101 s each on 16 vCPUs (AMD EPYC, Intel Xeon).", "rev-vdW-DF2 force constants of an adsorbate by finite differences in our DFT code, 4 runs (80 to 92 atoms): 433 to 1,079 s each on 16 vCPUs (AMD EPYC, Intel Xeon)."]}